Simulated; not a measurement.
{"formula": "CaMn6As4", "space_group": "P-6m2", "property": "band gap", "method": {"name": "HSE06, without phonons or spin–orbit coupling", "program": "dft", "known_error": "In our tests on 44 magnetic insulators of 3d metals, HSE06 missed the measured gap, mostly an edge of absorption, by 0.7 eV on average, and was usually too wide."}, "notes": ["The least direct gap is taken within one spin.", "HSE06's band edges were sought on its k-mesh, at points where the ground state's bands lie at or near their edges, and where its own levels pointed to a narrower gap. So a place that symmetry doesn't fix is usually taken from those bands, and is only rough.", "HSE06 can hold up moments and open a false gap in a compound that is really a metal, as many with one d electron or a mixed valence are.", "Coordinates of k are in the reciprocal axes of the conventional cell.", "The remaining notes are on the crystal's structure and ground state.", "A non-collinear magnetic order, of which none was calculated, may be lower.", "r²SCAN can give a metal moments that are too large, or that the real one lacks, and can choose the wrong order.", "r²SCAN's large moments on Mn made several metals' volumes over 5% too large in our tests."], "caution": "The crystal's structure or ground state is in some doubt; see the notes after the results.", "values": {"band_gap_eV": 0.22, "gap_type": "indirect", "valence_top_at": "near k = (0.07, 0.07, 0.5)", "conduction_bottom_at": "M", "least_direct_gap_eV": 0.56, "least_direct_gap_at": "M"}, "structure": {"cell": {"a": 7.5, "c": 3.903}, "sites": [["Ca", "1a", 0, 0, 0], ["Mn", "3j", 0.5409, 0.4591, 0], ["Mn", "3k", 0.2036, 0.7964, 0.5], ["As", "1c", "1/3", "2/3", 0], ["As", "3k", 0.8221, 0.1779, 0.5]], "relaxed_in": "r²SCAN", "starting_structure": "a calculated one from the Alexandria database"}, "ground_state": {"method": "r²SCAN", "program": "dft", "energy_above_hull_meV_per_atom": 92, "band_gap_eV": 0.0, "magnetic_order": "ferrimagnetic", "kind_of_order_is_decided_in_this_method": false}, "notes_on_the_results": {"notes": ["Both edges belong to the spin of the positive moments.", "The remaining notes are on the crystal's structure and ground state.", "The magnetic order is undecided, since the lowest states are too close to rank with confidence.", "The ground state's bands, in r²SCAN, touch or overlap only slightly, and that functional can close a real gap."]}, "run_times": {"this_property": ["HSE06 single point with band energies, 2 runs (11 atoms, 112 k-points, spin-polarised): 2.1 min (bands at 5 k-points) and 2.2 min (bands at 10 k-points) on 16 vCPUs (AMD EPYC).", "HSE06 single point (11 atoms, 112 k-points, spin-polarised): 46 s on 16 vCPUs (AMD EPYC).", "Together these used 81 vCPU-minutes."]}}